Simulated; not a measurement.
{"formula": "TiMnIrSi", "space_group": "F-43m", "property": "spin–orbit splittings at the band edges", "method": {"name": "r²SCAN with spin–orbit coupling", "program": "dft", "known_error": "In our tests on 11 semiconductors with no atom heavier than tellurium, r²SCAN's split-off energies were typically 5% under the measured ones (in Carrier and Wei, arXiv:cond-mat/0403409), while its gaps are usually too narrow, and its spin splittings have had only one test against measurement (Sakano et al., arXiv:1205.3005)."}, "notes": ["The bands, and so the gap, were made self-consistent with spin–orbit coupling, with no atom moved.", "Coordinates of k are in the reciprocal axes of the conventional cell.", "The remaining notes are on the crystal's structure and ground state.", "In an intermetallic compound, boride, carbide or silicide of a transition metal, the gap in r²SCAN can be too wide as well as too narrow."], "structure": {"cell": {"a": 5.88}, "sites": [["Ti", "4a", 0, 0, 0], ["Mn", "4c", 0.25, 0.25, 0.25], ["Ir", "4d", 0.75, 0.75, 0.75], ["Si", "4b", 0.5, 0.5, 0.5]], "relaxed_in": "r²SCAN", "starting_structure": "a calculated one from the Open Quantum Materials Database"}, "values": {"r²SCAN_gap_without_the_coupling_eV": 0.5, "r²SCAN_gap_with_the_coupling_eV": 0.49, "valence_top_at": "near k = (0.03, 0.03, 0)", "conduction_bottom_at": "X", "valence_split_off_energy_eV": 0.032, "valence_spin_splitting_meV": 18, "conduction_spin_splitting_meV": 0, "conduction_spin_splitting_coefficient_α_eV_Å": "under 0.05"}, "ground_state": {"method": "r²SCAN", "program": "dft", "energy_above_hull_meV_per_atom": 80, "magnetic_order": "none"}, "notes_on_the_results": {"notes": ["Without the coupling, the valence edge at Γ is a threefold level. With it, the edge there is fourfold, counting spins, and a twofold level lies 32 meV lower, which is the split-off energy.", "Without the coupling, the conduction edge isn't a threefold level that lies clear of the other bands, so it gets no split-off energy.", "Spins at the valence edge: the next level's spin isn't opposed to the edge's. The edge and the nearest level with an opposed spin lie 18 meV apart. The edge lies 0.042 Å⁻¹ from Γ, where time reversal makes them meet, and 5.9 meV higher than the band there. At Γ the level is fourfold, or nearly, so no one linear coefficient describes it. In the directions that were tried, a step of 0.004 Å⁻¹ parts the two levels nearest the gap as an α of up to 0.14 eV Å would, which doesn't count.", "Spins at the conduction edge: the band's two branches lie within 1 meV of each other. Near X they have no splitting that is linear in k, or one with a coefficient under 0.05 eV Å."]}, "run_times": {"this_property": ["r²SCAN+SOC single point with band energies (4 atoms, 7×7×7 k-mesh, with a search for the band edges over many further k-points): 16 s on 4 vCPUs (AMD EPYC)."]}}